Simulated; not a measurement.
{"formula": "ZrO2", "space_group": "P2_1/c", "property": "a dopant's or impurity's charge states, levels and formation energy", "of": {"defect": "Y on Zr's site"}, "series": ["Guests on Zr's site in ZrO2 (P2_1/c)", "Y on Zr's site in different crystals"], "results": {"r²SCAN": {"method": {"name": "r²SCAN supercell at one k-point, searched from several starting structures in PBEsol, corrected for its size, and set against HSE06's band edges, with the energies of the states that are stable or nearly so from a larger supercell of 144 atoms", "program": "VASP 6.6.1 for the supercells and the alignment of the band edges, and our DFT code for the host's permittivities, gap in HSE06 and competing phases, with our own scripts for the search, the relaxations and the size correction", "known_error": "As it's run here, 23 levels of single acceptors were 0.20 eV from measured ones on average, or 48% of their mean depth, and mostly too deep. It gave no value for 1 more, which may be the harder ones. The tests of the method as it's run here weren't blind: the calculation, and our rules for which values count, were refined after results on those cases had been seen, though nothing was fitted to them. With earlier builds and no larger supercell, a blind test missed our pass mark on 15 acceptors, whose depths were 0.20 eV from measured ones on average (75% of the mean depth), and mostly too large. Formation energies were checked only for 8 interstitial 3d metals in Si, and were 0.43 eV (16%) from measured ones on average, and mostly too low.", "formation_energies": "They are VASP's, all lowered by 0.02 eV, which is our DFT code's difference from it on single points at a charge of −1, each with its own elements. That is because VASP's PAW files here are lighter."}, "values": {"host_band_gap_in_HSE06_eV": 5.21, "stable_charges": [1, -1], "further_charges_may_be_stable": true, "transition_levels": [{"charges": "+1/-1", "above_valence_band_eV": 0.78, "below_conduction_band_eV": 4.43}], "formation_energy_with_fermi_level_at_valence_band_top_eV": {"+1": 1.16, "-1": 2.72}, "formation_energy_with_fermi_level_in_mid_gap_eV": 0.12, "growth_for_these_energies": {"favours_the_defect": "most", "chemical_potentials_from_elements_at_0_K_eV": {"Y": -8.3, "Zr": -9.04}, "in_equilibrium_with": ["O₂ gas at 1000 K and 1 bar", "solid Y₂Zr₄O₁₁ from our own calculations"]}}, "bader_charges": {"method": "Bader's partition of r²SCAN's density in our DFT code, on VASP's structures and spins, in units of e. They are usually much smaller than formal charges.", "by_the_cell's_charge": {"+1": {"guest": 2.23, "atom_that_it_replaces": 2.69, "nearest_neighbours": [{"element": "O", "count": 7, "mean_charge": -1.19, "in_the_perfect_crystal": -1.35}]}, "−1": {"guest": 2.23, "atom_that_it_replaces": 2.69, "nearest_neighbours": [{"element": "O", "count": 7, "mean_charge": -1.36, "in_the_perfect_crystal": -1.35}]}}}, "second_code": {"method": "Our DFT code repeated the stable states in r²SCAN as single points on VASP's structures and spins, with its own PAW files and its own energies of the elements. It then searched each for a lower electronic state, with the spin free and the atoms held. The structures, the band edges, any change in a larger supercell and any hydrogen-like estimate are taken from the first calculation, so those aren't checked.", "levels_above_valence_band": {"(+1/−1)": {"VASP_eV": 0.78, "dft_eV": 0.79, "difference_as_percent_of_the_gap": 0.1}}, "formation_energy_from_the_elements_in_mid_gap": {"VASP_eV": 0.87, "dft_eV": 0.85, "difference_as_percent": -2.2}, "search_by_charge": {"+1": "It found no state more than 0.05 eV lower.", "−1": "It found no state more than 0.05 eV lower."}}}, "HSE06": {"method": {"name": "HSE06 supercell at one k-point, with the atoms relaxed from where r²SCAN left them after a search in PBEsol, and corrected for its size, with r²SCAN's changes of energy in a larger supercell of 144 atoms", "program": "Our DFT code, after the semilocal runs in VASP 6.6.1, with our own scripts for the search, the relaxations and the size correction", "known_error": "As it's run here, 22 levels of single acceptors were 0.12 eV from measured ones on average, or 29% of their mean depth. It gave no value for 2 more, which may be the harder ones. The tests of the method as it's run here weren't blind: the calculation, and our rules for which values count, were refined after results on those cases had been seen, though nothing was fitted to them."}, "values": {"host_band_gap_eV": 5.29, "stable_charges": [1, -1], "transition_levels": [{"charges": "+1/-1", "above_valence_band_eV": 0.91, "below_conduction_band_eV": 4.38}], "further_charges_may_be_stable": true}}, "DD-RSH-CAM": {"method": {"name": "DD-RSH-CAM supercell at one k-point, with the atoms relaxed from where r²SCAN left them after a search in PBEsol, and corrected for its size, with r²SCAN's changes of energy in a larger supercell of 144 atoms", "program": "Our DFT code, after the semilocal runs in VASP 6.6.1, with our own scripts for the search, the relaxations and the size correction", "known_error": "As it's run here, 20 levels of single acceptors were 0.53 eV from measured ones on average, or 122% of their mean depth, and mostly too deep. We count that as a miss. It gave no value for 4 more, which may be the harder ones. The tests of the method as it's run here weren't blind: the calculation, and our rules for which values count, were refined after results on those cases had been seen, though nothing was fitted to them."}, "values": {"host_band_gap_eV": 6.33, "stable_charges": [1, -1], "transition_levels": [{"charges": "+1/-1", "above_valence_band_eV": 1.59, "below_conduction_band_eV": 4.74}], "further_charges_may_be_stable": true}}}, "agreement": "The functionals r²SCAN, HSE06 and DD-RSH-CAM agree that this defect can turn positive (a donor level) or negative (an acceptor level), and that it is stable at a charge of +1 and −1. A level counts here however deep it is, and needn't dope the crystal. Further charges may be stable in each. The one level that can be compared is (+1/−1): r²SCAN, HSE06 and DD-RSH-CAM put it 15%, 17% and 25% of the way up their gaps, and differ by 10% of the gap. These results aren't independent: the hybrids start from r²SCAN's structures and spins, or from each other's, and try no other charge, and r²SCAN takes HSE06's band edges.", "formation_energy_from_the_elements_in_mid_gap": {"about": "The guest comes from its element at 0 K, and any atom that it replaces returns to its own, so no compound limits their chemical potentials. The Fermi level is in the middle of HSE06's gap, and each method has its own lowest charge there. The elements have r²SCAN's structures and magnetic orders in each method, but for weak moments and moves worth under 0.05 eV, and any change that r²SCAN found in a larger supercell is added in each. Unless it's noted otherwise, the r²SCAN and rev-vdW-DF2 values are VASP's, shifted by our DFT code's difference from it on single points in r²SCAN. The HSE06 value comes from the same code and supercells as its levels, with no dispersion forces. The rev-vdW-DF2 value comes from single points in VASP on r²SCAN's structures and spins, at each charge within 0.5 eV of the lowest in r²SCAN. HSE06's and rev-vdW-DF2's formation energies haven't been checked against measurements. HSE06's value rests on elemental Y and Zr, and a hybrid is poorly suited to a metal with partly filled d bands.", "r²SCAN": {"program": "VASP, shifted towards our DFT code", "charge": -1, "energy_eV": 0.85}, "HSE06": {"program": "our DFT code", "charge": -1, "energy_eV": 0.82, "by_charge_with_fermi_level_at_valence_band_top_eV": {"+1": 1.65, "−1": 3.46}}, "rev-vdW-DF2": {"program": "VASP, shifted towards our DFT code", "charge": -1, "energy_eV": 0.66}, "agreement": {"on_the_sign": "they agree", "spread_eV": 0.19}}, "explaining_quantities": {"about": "These are for the first supercell, and the charges that came out stable, except those whose energy is only an estimate. Each functional relaxes from the last one's structure, and stops once it's predicted to gain under 8 meV more (16 in r²SCAN, after its first step), so distances may be a few hundredths of an Å off its own minimum, or still the last one's. One k-point can split bonds that should be equal, by as much as 6% for a soft centre in a narrow gap, and so a splitting of that size doesn't show a real distortion. A guest's move off its site may be false too. Orbitals are Kohn–Sham ones at the supercell's one k-point, which misses the band edges, and count from that functional's own valence-band top with no correction for the cell's charge, so they aren't transition levels. The nearest atoms needn't all be bonded.", "host_band_edges_on_r²SCAN's_structure_with_the_mean_potentials_aligned": {"r²SCAN": {"valence_band_top_eV": 0.0, "conduction_band_bottom_eV": 4.15}, "HSE06": {"valence_band_top_eV": -0.7, "conduction_band_bottom_eV": 4.51}}, "host_static_permittivity_in_r²SCAN_principal_values": [16.5, 21.0, 22.8], "r²SCAN": {"moments_and_shares": "within VASP's atomic spheres", "nearest_atoms_of_the_replaced_atom_Å": {"O": [2.06, 2.07, 2.15, 2.16, 2.17, 2.26, 2.26]}, "by_charge": {"+1": {"nearest_atoms_Å": {"O": [2.17, 2.17, 2.23, 2.23, 2.29, 2.31, 2.34]}, "guest_off_its_site_Å": 0.18, "largest_move_of_a_host_atom_Å": 1.05, "the_cell's_moment_μB": 0, "highest_filled_orbital": {"eV": -0.03, "percent_on_the_guest": 1}, "lowest_empty_orbital": {"eV": 3.53, "percent_on_the_guest": 1}}, "-1": {"no_atom_moved_in_this_functional": true, "nearest_atoms_Å": {"O": [2.17, 2.17, 2.24, 2.28, 2.29, 2.33, 2.35]}, "guest_off_its_site_Å": 0.04, "largest_move_of_a_host_atom_Å": 0.12, "the_cell's_moment_μB": 0, "highest_filled_orbital": {"eV": -0.01, "percent_on_the_guest": 0}, "lowest_empty_orbital": {"eV": 4.35, "percent_on_the_guest": 0}}}}, "HSE06": {"moments_and_shares": "Hirshfeld's and Voronoi's, in our DFT code", "nearest_atoms_of_the_replaced_atom_Å": {"O": [2.06, 2.06, 2.15, 2.15, 2.17, 2.26, 2.27]}, "by_charge": {"+1": {"nearest_atoms_Å": {"O": [2.18, 2.18, 2.23, 2.23, 2.29, 2.3, 2.33]}, "guest_off_its_site_Å": 0.19, "largest_move_of_a_host_atom_Å": 1.07, "the_cell's_moment_μB": 0, "highest_filled_orbital": {"eV": -0.03, "percent_on_the_guest": 0}, "lowest_empty_orbital": {"eV": 5.12, "percent_on_the_guest": 1}}, "-1": {"nearest_atoms_Å": {"O": [2.18, 2.18, 2.25, 2.28, 2.29, 2.34, 2.35]}, "guest_off_its_site_Å": 0.04, "largest_move_of_a_host_atom_Å": 0.13, "the_cell's_moment_μB": 0, "highest_filled_orbital": {"eV": -0.03, "percent_on_the_guest": 0}, "lowest_empty_orbital": {"eV": 5.48, "percent_on_the_guest": 0}}}}, "DD-RSH-CAM": {"moments_and_shares": "Hirshfeld's and Voronoi's, in our DFT code", "nearest_atoms_of_the_replaced_atom_Å": {"O": [2.05, 2.07, 2.14, 2.14, 2.16, 2.27, 2.29]}, "by_charge": {"+1": {"nearest_atoms_Å": {"O": [2.18, 2.18, 2.21, 2.24, 2.29, 2.3, 2.33]}, "guest_off_its_site_Å": 0.21, "largest_move_of_a_host_atom_Å": 1.06, "the_cell's_moment_μB": 0, "highest_filled_orbital": {"eV": -0.03, "percent_on_the_guest": 0}, "lowest_empty_orbital": {"eV": 6.24, "percent_on_the_guest": 1}}, "-1": {"nearest_atoms_Å": {"O": [2.18, 2.18, 2.25, 2.27, 2.28, 2.36, 2.36]}, "guest_off_its_site_Å": 0.04, "largest_move_of_a_host_atom_Å": 0.14, "the_cell's_moment_μB": 0, "highest_filled_orbital": {"eV": -0.04, "percent_on_the_guest": 0}, "lowest_empty_orbital": {"eV": 6.53, "percent_on_the_guest": 0}}}}}, "structure": {"host": {"relaxed_in": "r²SCAN", "relaxed_by": "our DFT code", "cell": {"a": 5.153, "b": 5.225, "c": 5.33, "beta": 99.41}, "sites": [["Zr", "4e", 0.2239, 0.0421, 0.2903], ["O", "4e", 0.0504, 0.7427, 0.5221], ["O", "4e", 0.4311, 0.167, 0.6554]], "starting_structure": "a measured one from the Crystallography Open Database"}, "defect_in_r²SCAN": {"supercell_vectors_Å": [[6.014, -5.225, -5.27], [6.014, 5.225, -5.27], [3.43, 0.0, 10.51]], "the_16_nearest_atoms_from_the_guest_by_charge_Å": {"+1": [["O", 1.94, -0.91, 0.32], ["O", -0.67, -1.44, -1.48], ["O", -1.1, -1.45, 1.29], ["O", 1.18, 1.86, 0.34], ["O", -0.95, 1.26, -1.66], ["O", -1.55, 1.3, 1.11], ["O", 1.12, 1.18, 1.68], ["Zr", -2.2, -2.49, -0.39], ["Zr", 2.7, -0.32, 2.2], ["Zr", -1.72, -0.29, -3.05], ["Zr", -2.12, 2.78, -0.37], ["Zr", -2.65, -0.31, 2.29], ["O", -3.4, -1.01, 0.41], ["Zr", -0.44, 2.41, 2.63], ["O", 1.32, -1.65, 2.94], ["Zr", 0.42, 2.41, -2.74]], "-1": [["O", 1.85, -1.09, 0.33], ["O", 1.21, 1.65, -0.74], ["O", -0.72, -1.52, -1.48], ["O", 0.79, 0.71, 2.02], ["O", -1.64, 1.21, 1.05], ["O", -1.15, -1.59, 1.25], ["O", -1.19, 1.12, -1.69], ["Zr", 2.5, -0.41, 2.21], ["Zr", -2.25, -2.59, -0.42], ["Zr", 0.44, 2.21, -2.62], ["Zr", -0.43, 2.2, 2.64], ["Zr", -2.22, 2.64, -0.41], ["Zr", -2.66, -0.39, 2.21], ["Zr", -1.8, -0.41, -3.05], ["O", -3.42, -1.04, 0.27], ["O", 2.16, -1.93, -2.34]]}}}, "notes": {"on all the methods": ["Charges from +1 to −1 were calculated, in a supercell of 72 atoms whose images lie 9.6 Å apart. There, at one mean-value k-point, away from Γ, VASP relaxed 61 defect structures with PBEsol, and then, with r²SCAN, the best at each charge that the defect held. A relaxation stops, often at its first step in the second functional, once it is predicted to gain under 4 meV more in the first or 8 meV in the second (16 after its first step), and that gain is counted. One that runs out of steps may have up to 50 meV left. The size correction (after Kumagai and Oba) uses a static permittivity of 17 to 23 by axis. Of the structures in PBEsol, 16 began from random distortions, at charges of +1 and −1, and twelve of these came to no usable end. Where PBEsol left other forms near the best there, the lowest few were relaxed in r²SCAN too. Last, at +1, 16 in PBEsol began with two of the host's O atoms joined. That stage found no clearly lower state that is counted.", "This Y has no valence electron left to give once the defect's charge is −1, so at +1 the further holes are on the host's atoms.", "Only the nearest neighbours are listed, so longer bonds may be left out.", "Every value leaves out spin–orbit coupling, which in r²SCAN hardly changes the host's gap.", "The host was relaxed with its symmetry kept. On a coarser k-mesh that both codes took, VASP's gap with the supercell's PAW files differs from our DFT code's in HSE06 by +0.003 eV (+0.1%), and in DD-RSH-CAM by +0.014 eV (+0.2%).", "DD-RSH-CAM's share of exact exchange comes from the electronic permittivity in r²SCAN, and wasn't made self-consistent. Fitted to the screening in the random-phase approximation on r²SCAN's bands, its inverse range is 1.47 Å⁻¹.", "The search can still miss a lower structure. In 91 settled defects of a random sample, twelve further random starting structures at each charge that they held lowered the least energy at some Fermi level by over 0.1 eV in 11, in r²SCAN's first supercell. The median of those falls was 0.4 eV (17% of the gap), and the largest 1.9 eV. Counting unstable charges too, 27 of 424 states fell by over 0.1 eV. This record's values include no such further random structures.", "To scale any error here, 0.1 eV is 1.9% of this crystal's gap in HSE06. The tests and other runs of ours that the methods' notes cite mostly used earlier builds of the programs."], "on r²SCAN": ["Aligned by the mean electrostatic potential, HSE06's valence-band top lies 0.70 eV below r²SCAN's, and its conduction-band bottom 0.36 eV above r²SCAN's, whose gap is 4.15 eV with the supercell's settings. Unless it is said below, a deep level stays put while those edges move, so its depth changes by that edge's shift.", "With r²SCAN, VASP also relaxed the states that are stable or nearly so in a larger supercell, of 144 atoms whose images lie 12.5 Å apart, and corrected them likewise. That changed their energies by +0.08 eV at +1, −0.02 eV at 0 with the hole trapped and −0.02 eV at −1. The results include those changes, while the structures and the relaxation that follows a capture are the first cell's. Any other charge takes the change of the nearest one that was repeated without a trapped carrier. Counting from the valence-band top, the first cell alone gave (+1/−1) at 0.83 eV.", "The level (+1/−1) takes more than one electron at once, but there the charge 0 lies 0.08 eV higher with its hole self-trapped (and its self-interaction taken out), so near that a negative U isn't shown.", "At a charge of −1, it has 7 O at 2.17 to 2.35 Å, where Zr had 7 O at 2.05 to 2.27 Å. At a charge of +1, it has 7 O at 2.17 to 2.34 Å, where Zr had 7 O at 2.05 to 2.27 Å, and one O atom has moved 1.0 Å off its site, and two O have formed a bond of 1.50 Å.", "The following capture's numbers are only for information, and aren't settled, since one of its two states is never stable. At a charge of 0 the defect can capture an electron from the conduction-band bottom, which frees 4.51 eV. The atoms then move, by 2.1 amu^½ Å in mass-weighted distance, and give 1.05 eV to phonons, so the emission peaks at 3.46 eV. Of that relaxation, 0.33 eV is the correction for the cell's size, mostly for the ions' polarisation beyond it. The motion and its forces are only those within the cell. By the forces that set off that motion, the phonons' mean energy is 53 meV, and so the Huang–Rhys factor is 20. That makes the band 0.55 eV wide at half its height in the cold, and 0.63 eV at 300 K. The two states' parabolas cross 2.9 eV up, which is the classical barrier to capture without light. Any error in HSE06's gap passes into these energies. This capture is at the level (0/−1), 0.70 eV above the valence-band top and 4.51 eV below the conduction-band bottom. That isn't among the levels above, since the state at a charge of 0 misses being stable by 0.08 eV where it comes nearest. In that state the hole traps itself. 67% of its orbital is on one O, with 9% on another O nearby. The first O's 2 bonds to Zr, of 2.00 to 2.10 Å, lengthen by 0.12 Å, and its bond to Y, of 2.17 Å, lengthens by 0.08 Å.", "With the Fermi level at the valence-band top, the formation energy is 2.02 eV at a charge of 0. By these runs that charge is never stable.", "O₂ is taken as no richer than at 1000 K and 1 bar, and all else is at 0 K. With the Fermi level less than 2.49 eV below the conduction-band bottom its energy is below zero, so it would form until it had pushed the Fermi level back.", "Where Y has a partly filled d shell, its levels are less sure, since r²SCAN misplaces such a shell. HSE06 often makes so wide a gap too narrow, by a few tenths of an eV or, in the widest, by over 2 eV, so levels may lie further from one edge or both than is given, and one just inside the true gap may be missed. The edges' error also passes into the formation energies of charged states, and of those with a shallow or localised carrier.", "The chemical potentials rest on energies at 0 K in r²SCAN, by our DFT code, of the elements, the host and any competing phases, each relaxed within its symmetry and searched for lower magnetic states in small cells. Those phases were picked from lists of known and predicted crystals by earlier calculations and learned potentials' estimates, so one may have been missed. Unmeasured cells that seem to be only the host with a little of the guest weren't counted.", "The potentials depend on a compound of which our lists have no measured structure. If it isn't really so stable, the defect would usually cost less.", "Between the charges +1 and −1 this Y's Bader charge changes by only 0.01 e, so the carriers that make that difference probably lie mostly on the host's atoms."], "on HSE06": ["Our DFT code then relaxed the perfect cell and three of the defect's structures in HSE06, on the same lattice. The perfect cell's atoms moved by up to 0.01 Å, which gained 0.04 eV, and the defect's structures were given the same moves beforehand. The valence-band top and the gap of 5.29 eV are HSE06's by our DFT code for the crystal's own cell, whose atoms were relaxed likewise, but on a k-mesh and with its symmetry kept. That widened the gap by 0.08 eV.", "At each structure's end our DFT code searched for a lower electronic state, with the net spin free. The atoms were held in that search, so it can miss a state that is lower only once they have moved. For the states that count it found none more than 0.03 eV lower.", "With r²SCAN, VASP also relaxed the states that are stable or nearly so in a larger supercell, of 144 atoms whose images lie 12.5 Å apart, and corrected them likewise. That changed their energies by +0.08 eV at +1, −0.02 eV at 0 and −0.02 eV at −1. HSE06 wasn't run in that cell, and its energies at those charges are given the same changes. Any other charge takes the change of the nearest one that was repeated without a trapped carrier. Where its own hole is spread and not trapped, that state takes the change of the one without it.", "As the Fermi level rises through the gap, the defect's charge goes from +1 to −1. (+1/−1) lies 0.91 eV above the valence-band top and 4.38 eV below the conduction-band bottom. It takes more than one electron at once (negative U), and there the charge 0 lies 0.41 eV higher.", "Counting from the valence-band top, the study from r²SCAN's energies, in HSE06's gap of 5.21 eV on r²SCAN's structure, has (+1/−1) at 0.78 eV.", "At a charge of −1, it has 7 O at 2.18 to 2.35 Å, where Zr had 7 O at 2.05 to 2.27 Å. At a charge of +1, it has 7 O at 2.18 to 2.33 Å, where Zr had 7 O at 2.05 to 2.27 Å, and one O atom has moved 1.1 Å off its site, and two O have formed a bond of 1.47 Å.", "The defect's own relaxation in HSE06 gained 0.04 eV at +1, 0.02 eV at 0 and 0.00 eV at −1.", "The following capture's numbers are only for information, and aren't settled, since one of its two states isn't counted as stable. At a charge of 0 the defect can capture an electron from the conduction-band bottom, which frees 4.79 eV. The atoms then move, by 2.4 amu^½ Å in mass-weighted distance, and give 1.27 eV to phonons, so the emission peaks at 3.52 eV. Of that relaxation, 0.35 eV is the correction for the cell's size, mostly for the ions' polarisation beyond it. The motion and its forces are only those within the cell. By the forces that set off that motion, the phonons' mean energy is 52 meV, and so the Huang–Rhys factor is 24. That makes the band 0.61 eV wide at half its height in the cold, and 0.69 eV at 300 K. The two states' parabolas cross 2.4 eV up, which is the classical barrier to capture without light. Any error in HSE06's gap passes into these energies. This capture is at the level (0/−1), 0.50 eV above the valence-band top and 4.79 eV below the conduction-band bottom. That isn't among the levels above, since the state at a charge of 0 misses being stable by 0.41 eV where it comes nearest. In that state, with one unpaired electron and 76% of the atoms' spin on one O, it has 7 O at 2.17 to 2.35 Å, where Zr had 7 O at 2.05 to 2.27 Å.", "HSE06 often makes so wide a gap too narrow, by a few tenths of an eV or, in the widest, by over 2 eV, so levels may lie further from one edge or both than is given, and one just inside the true gap may be missed.", "The search didn't go past a charge of +1, at which two O are bonded to each other. Such a state can often take a further hole, so a higher charge may be stable."], "on DD-RSH-CAM": ["Our DFT code then relaxed the perfect cell and three of the defect's structures in DD-RSH-CAM, on the same lattice. The perfect cell's atoms moved by up to 0.06 Å, which gained 0.17 eV, and the defect's structures were given the same moves beforehand. The valence-band top and the gap of 6.33 eV are DD-RSH-CAM's by our DFT code for the crystal's own cell, whose atoms were relaxed likewise, but on a k-mesh and with its symmetry kept. That widened the gap by 0.17 eV. DD-RSH-CAM's share of exact exchange falls from 100% at short range to 21% at long range, which is the inverse of the crystal's electronic permittivity, and is half way between at 0.3 Å. Where a band edge is made of d levels whose shell isn't full, DD-RSH-CAM's gap can be far too wide: by 1 to 3 eV in the monoxides from MnO to NiO (Liu et al., 2020, J. Phys.: Condens. Matter 32, 015502). In our tests it is 0.7 eV too wide in TiO₂, whose shell is empty, and in LiCoO₂, whose cobalt has no moment, it is 6.5 eV where HSE06 gives 4.2.", "At each structure's end our DFT code searched for a lower electronic state, with the net spin free. The atoms were held in that search, so it can miss a state that is lower only once they have moved. For the states that count it found none more than 0.03 eV lower.", "With r²SCAN, VASP also relaxed the states that are stable or nearly so in a larger supercell, of 144 atoms whose images lie 12.5 Å apart, and corrected them likewise. That changed their energies by +0.08 eV at +1, −0.02 eV at 0 and −0.02 eV at −1. DD-RSH-CAM wasn't run in that cell, and its energies at those charges are given the same changes. Any other charge takes the change of the nearest one that was repeated without a trapped carrier. Where its own hole is spread and not trapped, that state takes the change of the one without it.", "As the Fermi level rises through the gap, the defect's charge goes from +1 to −1. (+1/−1) lies 1.59 eV above the valence-band top and 4.74 eV below the conduction-band bottom. It takes more than one electron at once (negative U), and there the charge 0 lies 0.23 eV higher.", "Counting from the valence-band top, the study from r²SCAN's energies, in HSE06's gap of 5.2 eV, has (+1/−1) at 0.78 eV. That puts (+1/−1) 4.43 eV below HSE06's conduction-band bottom.", "At a charge of −1, it has 7 O at 2.18 to 2.36 Å, where Zr had 7 O at 2.05 to 2.30 Å. At a charge of +1, it has 7 O at 2.18 to 2.33 Å, where Zr had 7 O at 2.05 to 2.30 Å, and one O atom has moved 1.1 Å off its site, and two O have formed a bond of 1.45 Å.", "The defect's own relaxation in DD-RSH-CAM gained 0.07 eV at +1, 0.06 eV at 0 and 0.01 eV at −1.", "The following capture's numbers are only for information, and aren't settled, since one of its two states isn't counted as stable. At a charge of 0 the defect can capture an electron from the conduction-band bottom, which frees 4.97 eV. The atoms then move, by 2.7 amu^½ Å in mass-weighted distance, and give 1.45 eV to phonons, so the emission peaks at 3.51 eV. Of that relaxation, 0.37 eV is the correction for the cell's size, mostly for the ions' polarisation beyond it. The motion and its forces are only those within the cell. By the forces that set off that motion, the phonons' mean energy is 52 meV, and so the Huang–Rhys factor is 28. That makes the band 0.65 eV wide at half its height in the cold, and 0.74 eV at 300 K. The two states' parabolas cross 2.1 eV up, which is the classical barrier to capture without light. Any error in DD-RSH-CAM's gap passes into these energies. This capture is at the level (0/−1), 1.36 eV above the valence-band top and 4.97 eV below the conduction-band bottom. That isn't among the levels above, since the state at a charge of 0 misses being stable by 0.23 eV where it comes nearest. In that state, with one unpaired electron and 83% of the atoms' spin on one O, it has 7 O at 2.17 to 2.36 Å, where Zr had 7 O at 2.05 to 2.30 Å.", "The search didn't go past a charge of +1, at which two O are bonded to each other. Such a state can often take a further hole, so a higher charge may be stable."]}, "run_times": ["HSE06 single point, with a search for lower states, in our DFT code, 2 runs (72 atoms): 10 to 16 s each on one H200.", "HSE06 relaxation, with a search for lower states, in our DFT code, 4 runs (72 atoms): 15 to 22 s each on one H200.", "HSE06 band edges of the host in our DFT code (12 atoms): 12 s on 16 vCPUs (AMD EPYC).", "HSE06 relaxation of the host's own cell in our DFT code (12 atoms): 41 s on 8 vCPUs (AMD EPYC).", "HSE06 band edges of the host in our DFT code (12 atoms): 31 s on 8 vCPUs (Intel Xeon).", "DD-RSH-CAM single point, with a search for lower states, in our DFT code, 2 runs (72 atoms): 12 to 27 s each on one H200.", "DD-RSH-CAM relaxation, with a search for lower states, in our DFT code, 4 runs (72 atoms): 20 to 42 s each on one H200.", "DD-RSH-CAM band edges of the host in our DFT code (12 atoms): 20 s on 16 vCPUs (AMD EPYC).", "DD-RSH-CAM relaxation of the host's own cell in our DFT code (12 atoms): 230 s on 8 vCPUs (Intel Xeon).", "DD-RSH-CAM band edges of the host in our DFT code (12 atoms): 51 s on 8 vCPUs (AMD EPYC).", "HSE06 single point of a reference in our DFT code, 2 runs (2 atoms): 32 to 41 s each on 8 vCPUs (AMD EPYC).", "r²SCAN single point, with a search for lower states, in our DFT code, 3 runs (72 atoms): 41 to 62 s each on 8 vCPUs (AMD EPYC, Intel Xeon).", "r²SCAN single point of a reference in our DFT code, 2 runs (2 atoms): 8 to 11 s each on 8 vCPUs (AMD EPYC, Intel Xeon)."]}